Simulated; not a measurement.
{"material": "amorphous Si₃N₄", "defect": "interstitial Na", "method": "These results are calculated by density functional theory, in the hybrid HSE06 unless a key names another functional. The film is modelled by 6 periodic cells, with no surface, which were chosen from 32 for a low energy, a wide gap and few dangling bonds. First learned NEP potentials quenched them from the melt at about 20 K/ps and a chosen density, with springs against gas molecules, and the learned PET-MAD-S 1.6 annealed those. r²SCAN then aged each by keeping whichever of over 100 local disturbances lowered it, and r²SCAN+rVV10 relaxed it to zero stress. Plain r²SCAN then relaxed its atoms once more. Each site is a random hollow of a cell. The film only relaxes about the defect, and isn't melted or annealed with it, so an impurity that was there during growth may be bonded otherwise. The search can move the defect by a bond or more, and to another place at each charge. Our plane-wave PAW DFT code relaxed each charge at fixed volume and spin, first in r²SCAN (500 eV) from distorted starts and from the neighbouring charges' structures, and then in HSE06 (450 eV) from the best of those, at Γ. Spin–orbit coupling and zero-point motion are left out. Charged cells have Kumagai and Oba's correction, and vertical levels that of Gake et al., both in our own code, with the film's dielectric constants from perturbation theory in r²SCAN, at Γ in one to three of its cells.", "known_error": "In our tests, mostly on vacancies, H and main-group guests in oxides and nitrides, a site's thermodynamic level in HSE06 moved by 0.05 eV in VASP at the same structures (root mean square), by 0.2 in a cell four times as large, and by 0.2 with 60% more starts, which moved a mean of six sites by 0.1. Most hardly moved, and a few by 1 eV or more. Those starts moved HSE06's vertical levels by 0.4 eV, and formation energies in both HSE06 and r²SCAN by 0.2, apart from two sites in Si₃N₄. Where we compared them, HSE06's gaps of such cells lay from about 1.5 eV under measured ones (SiO₂ and AlN) to about 1 over (Nb₂O₅), so whether a level near an edge is in a real film's gap isn't settled.", "check_against_measurements": "We found no measured level of an identified defect in an amorphous nitride. In HSE06, eleven vertical levels in amorphous oxides were 0.9 eV from measured absorption, photoemission and detrapping energies (root mean square), which misses our bar of 0.6, though an absorption also has the attraction that these leave out. The error in a change was 1.2 eV, against 2.1 for predicting none. HSE06's thermodynamic levels in two silicate glasses failed against redox potentials in melts: under 80% of pairs were in order, and changes were worse than predicting none. A melt compensates each charge and these cells don't, and the errors follow the defect's charge, by about 1 eV for each unit.", "definitions": "A level is the Fermi level at which two relaxed charges are equal in energy, whatever barrier lies between them. A vertical level keeps the atoms of its first charge, and has no attraction between electron and hole. Each method's edges are its own highest filled and lowest empty levels of the same cell with nothing added. They can be tail states, and they and the film's own traps can lie on the miscoordinated atoms that a fast quench leaves. U is the level at which a charge gains an electron less that at which it loses one. It is given only at sites where every carrier is on or beside the defect, and the spin on the Na changes in both steps with no bond between anions made or broken, so its mean needn't be the difference of the mean levels. A carrier counts as spread if under about half of it lies in a sphere of 15 atoms' volume. So small a cell can't hold a shallow, hydrogen-like state. A state with no unpaired electron is spin-restricted. Each method has its own state of each charge, which is the lowest that it found, except that one with a spread carrier has to be 0.7 eV lower to count, and one with a carrier trapped elsewhere 0.5 eV. Charges that weren't tried can be lower, as the film itself can trap further carriers. A bond is any contact within 0.45 Å of the covalent radii's sum that no third atom bridges at over 80°. Formation energies have the Fermi level at the method's own valence edge, and exchange atoms with bcc Na. They leave out what the glass itself gained, where undoing the defect shows a gain. If the Na held all the change, its formal valence would be the charge. An atom's spin or share is that in its Voronoi cell.", "charges_tried": ["+1", "0"], "site": "1 of 6", "place_angstrom": [1.42, 7.83, 4.44], "the_host_cells_atoms_by_number_of_bonds_in_r2scan": {"N": {"2": 2, "3": 59, "4": 3}, "Si": {"4": 47, "5": 1}}, "structure_before_relaxing_made_from_the_r2scan_host": {"lattice_angstrom": [[10.575, -0.064, 0.261], [-0.064, 10.598, 0.263], [0.263, 0.264, 11.013]], "positions_angstrom": {"N1": [5.86, 10.84, 11.1], "N2": [1.04, 10.21, 10.11], "N3": [1.37, 6.85, 0.72], "N4": [6.43, 2.37, 1.78], "N5": [6.8, 9.66, 8.43], "N6": [8.39, 6.2, 10.45], "N7": [9.11, 1.7, 3.11], "N8": [3.41, 5.21, 10.64], "N9": [2.42, 2.71, 6.55], "N10": [6.67, 8.37, 11.04], "N11": [2.14, 8.82, 8.37], "N12": [4.31, 4.57, 7.54], "N13": [10.57, 7.93, 3.21], "N14": [2.46, 6.14, 8.75], "N15": [5.8, 4.85, 0.33], "N16": [7.61, 4.13, 3.67], "N17": [10.26, 10.36, 1.89], "N18": [6.0, 1.8, 7.98], "N19": [4.03, 0.7, 6.29], "N20": [7.78, 2.88, 6.27], "N21": [1.61, 2.52, 3.01], "N22": [7.38, 2.46, 10.07], "N23": [0.66, 5.0, 5.82], "N24": [8.38, 9.47, 3.97], "N25": [6.26, 0.21, 5.34], "N26": [8.85, 6.24, 7.53], "N27": [10.48, 2.3, 5.57], "N28": [8.78, 1.52, 8.12], "N29": [8.35, 6.68, 4.36], "N30": [3.2, 0.76, 8.81], "N31": [2.04, 1.33, 0.42], "N32": [7.31, 10.53, 1.84], "N33": [10.16, 8.44, 5.83], "N34": [1.06, 0.19, 6.83], "N35": [1.49, 5.61, 3.24], "N36": [4.04, 6.52, 1.69], "N37": [0.43, 5.0, 10.42], "N38": [5.37, 7.15, 4.33], "N39": [10.44, 2.09, 10.45], "N40": [3.53, 3.65, 1.97], "N41": [6.86, 6.54, 2.11], "N42": [10.54, 3.8, 8.13], "N43": [7.3, 8.27, 6.18], "N44": [0.49, 6.99, 7.58], "N45": [6.46, 5.39, 5.93], "N46": [9.54, 5.72, 2.01], "N47": [3.12, 4.54, 4.73], "N48": [3.68, 8.89, 10.78], "N49": [2.29, 3.32, 9.22], "N50": [8.63, 10.54, 10.34], "N51": [7.07, 4.43, 8.45], "N52": [9.64, 9.11, 8.41], "N53": [4.94, 8.86, 2.1], "N54": [4.69, 2.59, 10.42], "N55": [8.99, 0.14, 5.95], "N56": [4.15, 0.78, 2.23], "N57": [5.3, 2.98, 5.49], "N58": [2.66, 7.0, 5.89], "N59": [3.76, 9.32, 4.57], "N60": [6.28, 6.78, 8.38], "N61": [2.3, 9.06, 2.24], "N62": [4.75, 8.52, 6.75], "N63": [8.3, 3.71, 0.99], "N64": [0.56, 10.64, 4.13], "Si65": [5.8, 1.62, 9.67], "Si66": [0.72, 9.53, 2.73], "Si67": [7.63, 9.87, 5.49], "Si68": [2.42, 4.09, 3.21], "Si69": [3.72, 9.75, 2.94], "Si70": [4.95, 8.96, 0.35], "Si71": [2.12, 7.3, 7.59], "Si72": [2.7, 9.78, 9.67], "Si73": [0.77, 0.85, 11.01], "Si74": [4.17, 4.9, 0.93], "Si75": [7.39, 2.81, 8.03], "Si76": [10.58, 10.13, 5.98], "Si77": [6.89, 6.89, 5.23], "Si78": [8.92, 1.62, 9.87], "Si79": [9.34, 8.07, 4.35], "Si80": [0.84, 3.38, 6.35], "Si81": [9.26, 5.02, 0.46], "Si82": [5.87, 5.29, 7.54], "Si83": [10.4, 5.42, 7.49], "Si84": [5.35, 7.23, 2.63], "Si85": [7.79, 5.95, 8.82], "Si86": [7.97, 2.89, 2.5], "Si87": [0.63, 3.56, 9.45], "Si88": [6.81, 3.87, 5.22], "Si89": [6.26, 8.34, 7.6], "Si90": [1.91, 5.74, 4.95], "Si91": [9.7, 7.76, 7.34], "Si92": [5.56, 1.5, 6.33], "Si93": [8.32, 10.19, 8.65], "Si94": [6.71, 3.36, 0.37], "Si95": [8.81, 0.06, 2.5], "Si96": [3.34, 4.7, 8.97], "Si97": [7.46, 9.94, 11.36], "Si98": [8.1, 5.7, 3.0], "Si99": [3.16, 2.06, 9.98], "Si100": [0.45, 6.52, 2.19], "Si101": [6.74, 6.39, 0.4], "Si102": [1.89, 6.0, 10.43], "Si103": [9.05, 1.78, 6.37], "Si104": [2.88, 2.01, 1.82], "Si105": [3.81, 3.69, 6.05], "Si106": [0.2, 1.76, 3.68], "Si107": [4.66, 10.0, 5.84], "Si108": [2.61, 1.06, 7.12], "Si109": [0.65, 9.73, 8.48], "Si110": [2.79, 7.73, 1.17], "Si111": [4.08, 7.78, 5.33], "Si112": [5.81, 0.81, 1.54], "Na113": [1.42, 7.83, 4.44]}}, "gap_in_hse06_ev": 4.44, "gap_in_r2scan_ev": 3.48, "levels": [{"charges": "+1/0", "above_valence_edge_in_hse06_ev": 2.94, "below_conduction_edge_in_hse06_ev": 1.5, "above_valence_edge_in_r2scan_ev": 2.08, "notes_on_hse06": ["Here a carrier lies mainly on the film's atoms beyond the defect's first neighbours at charge 0, in a trap that the film has anyway or that the defect made."]}], "states_in_hse06": [{"charge": "+1", "unpaired_electrons": 0, "lowest_of_the_charges_tried_at_fermi_levels": "below 2.94 eV", "formation_energy_in_r2scan_ev": -1.15, "correction_included_in_hse06_ev": 0.34, "bonds_of_the_added_Na": "N at 2.23, N at 2.24, N at 2.27, N at 2.46, N at 2.53, N at 2.60 Å", "unpaired_electrons_tried_in_either_method": [0], "starts": {"HSE06": 1, "r²SCAN": 7}, "largest_force_ev_per_angstrom": 0.029, "relaxed_positions_of_atoms_that_moved_over_0.15_angstrom": {"Na113": [1.68, 8.57, 4.77]}}, {"charge": "0", "unpaired_electrons": 1, "carriers": "some trapped elsewhere in the film", "lowest_of_the_charges_tried_at_fermi_levels": "above 2.94 eV", "formation_energy_in_r2scan_ev": 0.94, "bonds_of_the_added_Na": "N at 2.23, N at 2.24, N at 2.28, N at 2.45, N at 2.50, N at 2.63 Å", "atoms_with_most_spin": [{"atom": "Si97", "spin": 0.64, "from_the_added_atom_angstrom": 6.4, "bonds": "N at 1.71, N at 1.79, N at 1.81 Å"}], "other_minima": [{"uncorrected_energy_over_this_in_hse06_ev": 0.58, "unpaired_electrons": 1}], "unpaired_electrons_tried_in_either_method": [1], "starts": {"HSE06": 2, "r²SCAN": 20}, "largest_force_ev_per_angstrom": 0.047, "relaxed_positions_of_atoms_that_moved_over_0.15_angstrom": {"N1": [5.61, 11.03, 11.1], "N54": [4.6, 2.83, 10.17], "Si70": [5.04, 9.1, 0.3], "Si97": [7.96, 9.51, 11.63], "Na113": [1.68, 8.57, 4.77]}}]}